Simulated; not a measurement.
{"formula": "SbTe", "space_group": "Imm2", "property": "orbital make-up of the electronic states", "method": {"name": "r²SCAN+rVV10, with Löwdin's projections of the states", "program": "our DFT code", "known_error": "In our tests on 61 crystals, our DFT code and VASP agreed within 0.05 eV on a centre and 1 point on a share nine times in ten, but another choice of orbitals often changes a share by 10 to 60% of itself, and typically moves a centre by 0.1 eV, or by 0.3 for an early metal's d and 0.7 for a metal's p."}, "notes": ["Our DFT code projects the states on free atoms' orbitals, made orthogonal by Löwdin's method, and our own script averages over energy, so counts and shares are approximate.", "A shell's centre is the mean energy of the middle 80% of its filled states, over all its element's atoms, and its marks are the means around their 10% and 90% points. Its count includes its share of the bonds, so a formally empty shell has one too.", "Energies are from the Fermi level, and states are counted down to −17 eV. A shell may have gaps between its marks, so its centre is a mean and needn't be a level. Weight in a distant band can pull a mark far out, and the centre too.", "Densities of states are of both spins, and are converged to about 5%, except beside narrow peaks and in dips. Those at the Fermi level are averaged over about 0.1 eV, so beside a steep edge they take in its tail.", "The rest of the states lies in shells that aren't named, such as most elements' outer s, or in no orbital, as between the atoms.", "These states are calculated without spin–orbit coupling, which would split Sb 5p and Te 5p."], "caution": "The crystal's structure or ground state is in some doubt; see the notes after the results.", "structure": {"cell": {"a": 4.187, "b": 15.042, "c": 4.277}, "sites": [["Sb", "4d", 0, 0.0975, 0], ["Te", "4d", 0, 0.3601, 0.0517]], "relaxed_in": "r²SCAN+rVV10", "starting_structure": "a calculated one from the Alexandria database"}, "values": {"filled_shells": {"Sb 5s": {"electrons_per_atom": 1.8, "centre_eV": -9.14, "lower_mark_eV": -12.3, "upper_mark_eV": -3.3}, "Sb 5p": {"electrons_per_atom": 3.0, "centre_eV": -3.42, "lower_mark_eV": null, "upper_mark_eV": -1.0}, "Te 5s": {"electrons_per_atom": 1.9, "centre_eV": -11.2, "lower_mark_eV": -12.6, "upper_mark_eV": -6.5}, "Te 5p": {"electrons_per_atom": 4.2, "centre_eV": -2.67, "lower_mark_eV": -6.1, "upper_mark_eV": -0.7}}, "states_at_the_fermi_level_per_eV_per_atom": 0.039, "mean_states_per_eV_per_atom_in_ranges_from_the_fermi_level": {"−1.5 to 0 eV": 0.6, "−0.3 to 0 eV": 0.14, "0 to 0.3 eV": 0.043, "0 to 1.5 eV": 0.31}, "shares_at_the_fermi_level_percent": {"Te 5p": 44, "Sb 5p": 43, "Sb 5s": 7, "Te 5s": 3, "the rest": 3}, "states_at_the_fermi_level_per_eV_per_atom_of_its_element": {"Sb 5s": 0.006, "Sb 5p": 0.034, "Te 5s": 0.002, "Te 5p": 0.034}}, "ground_state": {"method": "r²SCAN+rVV10", "program": "our DFT code", "energy_above_hull_meV_per_atom": 72, "magnetic_order": "none"}, "notes_on_the_results": {"notes": ["Part of Sb 5p lies far down, among the s bands, which pull its lower mark down to −8.7 eV, so that isn't given as a value.", "Within 1.5 eV of the Fermi level the density of states, per eV and atom and averaged over about 0.1 eV, is highest (0.96) at −0.85 eV. Within 1.5 eV of the Fermi level it is lowest (0.017) at +0.05 eV.", "The remaining notes are on the crystal's structure and ground state.", "Another structure of this formula, one from the Materials Project in space group P-3m1, lies 69 meV per atom below the crystal.", "The ground state's bands, in r²SCAN+rVV10, touch or overlap only slightly, and that functional can close a real gap."]}, "run_times": {"this_property": ["Our DFT code, r²SCAN+rVV10 single point with density of states (4 atoms, 7×7×7 k-mesh, 16×16×16 k-mesh for the density of states): 32 s on 16 vCPUs (AMD EPYC)."]}}